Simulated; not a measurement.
{"formula": "BaCa3(CO3)4", "space_group": "R32", "property": "relaxed structure and formation energy", "method": {"name": "r²SCAN", "program": "dft", "known_error": "On oxides and halides in our tests, it missed measured formation enthalpies by 0.07 eV per atom and volumes by 1% on average. Its competing phases and elements may have used one too. Put on one zero, their energies agreed within 0.13 meV per atom in nine of ten, but about one magnetic run in fifty ended in another state."}, "notes": ["A learned potential took the relaxation's first steps, and DFT finished it. No distortion of lower symmetry was looked for, except any that an order of spins or orbitals brings, so the crystal may be unstable against one.", "The hull is built from a list of measured and predicted phases of these elements, in the same method. Most of those were relaxed by a learned potential and then loosely by DFT, which in a few left the potential's cell as it was.", "A label such as C1 counts that element's sites, in the structure's order.", "The formation energy is relative to bcc Ba, fcc Ca, graphite and O₂ molecules.", "Our list of phases has no other structure of this formula, so none was compared.", "The gap in r²SCAN is typically 20 to 30% too narrow, by our tests."], "caution": "Some of these results are doubtful; see the notes after them.", "values": {"formation_energy_eV_per_atom": -2.418, "energy_above_hull_meV_per_atom": 21, "cohesive_energy_eV_per_atom": 6.06, "band_gap_eV": 5.41, "gap_is_direct": false, "least_direct_gap_eV": 5.49, "density_g_per_cm3": 3.06, "volume_Å3_per_atom": 13.48, "magnetic_order": "none", "dimensions_of_bonding": 3, "is_polar": false, "nearest_neighbours_Å": {"C–O": 1.28, "Ca–O": 2.29, "Ba–O": 2.68}, "neighbours": {"Ba": "6 O at 2.68 Å [BaO₆ trigonal prism; 6 more O at 3.43 Å]", "Ca": "6 O (2 at 2.29 and 4 at 2.38 Å) [CaO₆ octahedron, angles 77 to 99°]", "C1 and C2": "3 O at 1.28 to 1.30 Å", "O1 and O2": "1 C at 1.29 to 1.30 Å and 2 Ca at 2.38 Å", "O3": "1 C at 1.28 Å, 1 Ca at 2.29 Å and 1 Ba at 2.68 Å"}, "shortest_distances_of_other_pairs_Å": {"Ca–Ca": 3.73}, "lowest_mixture_of_other_formulas": [{"formula": "CaCO3", "space_group": "R-3c", "share_of_atoms": 0.5, "formation_energy_eV_per_atom": -2.433, "structure_is_from": "the Materials Project"}, {"formula": "BaCa(CO3)2", "space_group": "P2_1/m", "share_of_atoms": 0.5, "formation_energy_eV_per_atom": -2.445, "structure_is_from": "the Materials Project"}], "energy_above_that_mixture_meV_per_atom": 21}, "structure": {"cell": {"a": 10.248, "c": 8.893}, "sites": [["Ba", "3a", 0, 0, 0], ["Ca", "9d", 0.5388, 0, 0], ["C", "3b", 0, 0, 0.5], ["C", "9e", 0.4599, 0, 0.5], ["O", "9e", 0.5864, 0, 0.5], ["O", "9e", 0.8742, 0, 0.5], ["O", "18f", 0.003, 0.2089, 0.8165]], "relaxed_in": "r²SCAN", "before_relaxation": {"source": "a calculated one from the Alexandria database", "space_group": "R32", "cell": {"a": 10.343, "c": 9.043}, "sites": [["Ba", "3a", 0, 0, 0], ["Ca", "9d", 0.5379, 0, 0], ["C", "3b", 0, 0, 0.5], ["C", "9e", 0.4608, 0, 0.5], ["O", "9e", 0.5875, 0, 0.5], ["O", "9e", 0.8743, 0, 0.5], ["O", "18f", 0.0038, 0.2088, 0.8158]]}}, "notes_on_the_results": {"notes": ["In a separate calculation of its elastic constants at 0 K, a strain lowered the structure's energy, so it came out mechanically unstable. These values are for it undistorted.", "No moments survive from a start with parallel spins.", "The band gap is indirect, from Γ to a point near k = (0, 0, 0.6). The least direct gap lies at a point near k = (0, 0, 0.43). Here k is in the reciprocal axes of the conventional cell."]}, "run_times": {"relaxation_and_ground_state": ["The learned potential PET-MAD, first guess at the structure, which DFT may not use (20 atoms): 13 s on 4 vCPUs (AMD EPYC).", "r²SCAN single point, 2 runs (20 atoms): 29 s (175 k-points) and 30 s (54 k-points, spin-polarised) on 4 vCPUs (AMD EPYC).", "r²SCAN relaxation (20 atoms, 54 k-points, 5 steps): 10 s on 16 vCPUs (AMD EPYC).", "r²SCAN single point with band energies (20 atoms, 54 k-points, bands at 40 k-points): 6 s on 16 vCPUs (AMD EPYC).", "r²SCAN single point with band energies (20 atoms, 54 k-points, bands at 17 k-points): 23 s on 4 vCPUs (AMD EPYC).", "Together these used 11 vCPU-minutes."]}}